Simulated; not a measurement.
{"formula": "Cs2LiSrCl5", "space_group": "Cmc2_1", "property": "orbital make-up of the electronic states", "method": {"name": "r²SCAN+rVV10, with Löwdin's projections of the states", "program": "our DFT code", "known_error": "In our tests on 61 crystals, our DFT code and VASP agreed within 0.05 eV on a centre and 1 point on a share nine times in ten, but another choice of orbitals often changes a share by 10 to 60% of itself, and typically moves a centre by 0.1 eV, or by 0.3 for an early metal's d and 0.7 for a metal's p."}, "notes": ["Our DFT code projects the states on free atoms' orbitals, made orthogonal by Löwdin's method, and our own script averages over energy, so counts and shares are approximate.", "A shell's centre is the mean energy of the middle 80% of its filled states, over all its element's atoms, and its marks are the means around their 10% and 90% points. Its count includes its share of the bonds, so a formally empty shell has one too.", "Energies are from the valence-band top, and states are counted down to −17 eV. A shell may have gaps between its marks, so its centre is a mean and needn't be a level. Weight in a distant band can pull a mark far out, and the centre too.", "The shares of the highest filled and the lowest empty state are means over any states that are degenerate with them. Those within 0.3 eV can differ, since a flatter band nearby can outweigh that state.", "The empty d shell of Sr is projected on for the shares, and not for the counts.", "The empty d shell of Cs isn't projected on, so the other atoms' shares take in part of that weight.", "The d shell of Sr is wide enough to take in part of the neighbours' states, so its weight in the filled states can be too high.", "These states are calculated without spin–orbit coupling, which would split Cs 5p.", "The remaining notes are on the crystal's structure and ground state.", "The gap of a halide in r²SCAN+rVV10 is typically 25 to 35% too narrow, by our tests."], "caution": "Some of these results are doubtful; see the notes after them.", "structure": {"cell": {"a": 4.403, "b": 18.715, "c": 14.124}, "sites": [["Cs", "4a", 0, 0.1095, 0], ["Cs", "4a", 0, 0.1338, 0.3518], ["Li", "4a", 0, 0.4574, 0.2605], ["Sr", "4a", 0, 0.188, 0.6599], ["Cl", "4a", 0, 0.0341, 0.685], ["Cl", "4a", 0, 0.3005, 0.0276], ["Cl", "4a", 0, 0.3255, 0.2968], ["Cl", "4a", 0, 0.338, 0.6732], ["Cl", "4a", 0, 0.4932, 0.9071]], "relaxed_in": "r²SCAN+rVV10", "starting_structure": "a calculated one from the Alexandria database"}, "values": {"filled_shells": {"Cs 5p": {"electrons_per_atom": 6.0, "centre_eV": -5.76, "lower_mark_eV": -6.0, "upper_mark_eV": -5.4}, "Cl 3p": {"electrons_per_atom": 5.8, "centre_eV": -0.96, "lower_mark_eV": -1.8, "upper_mark_eV": -0.2}}, "shares_within_0.3_eV_of_the_valence_band_top_percent": {"Cl 3p": 95, "the rest": 4}, "shares_within_0.3_eV_of_the_conduction_band_bottom_percent": {"Sr 4d": 40, "Cl 3p": 2, "the rest": 58}, "shares_of_the_highest_filled_state_percent": {"Cl 3p": 97, "the rest": 3}, "shares_of_the_lowest_empty_state_percent": {"Sr 4d": 8, "the rest": 92}}, "ground_state": {"method": "r²SCAN+rVV10", "program": "our DFT code", "energy_above_hull_meV_per_atom": 38, "magnetic_order": "none"}, "notes_on_the_results": {"notes": ["The highest energy at which Cs 5p holds most of the states is −5.49 eV, and the next band begins 3.40 eV above that.", "The rest of the states lies in shells that aren't named, such as most elements' outer s, or in no orbital, as between the atoms. At the conduction-band bottom it is so large that the named shells are a poor description. Most metals' empty p shells aren't projected on, so their neighbours' counts and shares take in part of that weight."]}, "run_times": {"this_property": ["Our DFT code, r²SCAN+rVV10 single point with density of states, 2 runs (18 atoms, 108 k-points, 676-point k-mesh for the density of states): 2.9 to 3.4 min each on 16 vCPUs (Intel Xeon).", "Of these, the runs added for the analysis of the shells (methods run: r²SCAN+rVV10) used 46 vCPU-minutes.", "Of these, the runs added for the analysis of the band edges (methods run: r²SCAN+rVV10) used 54 vCPU-minutes.", "A calculation may also rest on runs that weren't added for it."]}}